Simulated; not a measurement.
{"formula": "Ag2Si2O5", "space_group": "Pbcn", "property": "band gap", "method": {"name": "HSE06, without phonons or spin–orbit coupling, but for the values that name the coupling", "program": "dft", "known_error": "In our tests on 80 compounds of Cu or Ag, HSE06 missed the measured gap by 0.35 eV on average, and was usually too narrow."}, "notes": ["HSE06's band edges were sought on its k-mesh, at points where the ground state's bands lie at or near their edges, and where its own levels pointed to a narrower gap. So a place that symmetry doesn't fix is usually taken from those bands, and is only rough.", "Coordinates of k are in the reciprocal axes of the conventional cell."], "structure": {"cell": {"a": 6.337, "b": 4.922, "c": 16.201}, "sites": [["Ag", "8d", 0.1163, 0.2285, 0.0384], ["Si", "8d", 0.1076, 0.2352, 0.8381], ["O", "4c", 0, 0.7037, 0.25], ["O", "8d", 0.0453, 0.3041, 0.586], ["O", "8d", 0.1751, 0.0855, 0.3434]], "relaxed_in": "r²SCAN", "starting_structure": "a calculated one from the Materials Cloud three-dimensional crystals database, as copied in the data set Massive Atomic Diversity"}, "values": {"band_gap_eV": 2.87, "gap_type": "indirect", "valence_top_at": "near k = (0, 0.47, 0)", "conduction_bottom_at": "Γ", "least_direct_gap_eV": 3.17, "least_direct_gap_at": "Γ", "band_gap_with_spin_orbit_eV": 2.83}, "ground_state": {"method": "r²SCAN", "program": "dft", "energy_above_hull_meV_per_atom": 40, "band_gap_eV": 1.68, "magnetic_order": "none"}, "notes_on_the_results": {"notes": ["The gap with spin–orbit coupling is HSE06's, less the 0.04 eV that the coupling takes from the gap in r²SCAN on this structure."]}, "run_times": {"this_property": ["HSE06 single point with band energies (36 atoms, 30 k-points, bands at 7 k-points): 45 s on 32 vCPUs (AMD EPYC).", "r²SCAN+SOC single point with band energies (36 atoms, 24 k-points, with a search for the band edges over many further k-points): 34 s on 16 vCPUs (AMD EPYC).", "Together these used 33 vCPU-minutes.", "Of these, the runs added for a study of the band edges with spin–orbit coupling (methods run: r²SCAN+SOC) used 9.1 vCPU-minutes.", "A calculation may also rest on runs that weren't added for it."]}}